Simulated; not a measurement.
{"material": "amorphous La₀.₈Ti₀.₂O₁.₆ on 4H-SiC", "family": "amorphous insulators on GaN and silicon carbide", "design": {"channel": "4H-SiC", "host": "La", "guest": "Ti", "share": 0.2, "nitrogen": 0}, "what": "one periodic stack of partly crystallised La₀.₈Ti₀.₂O₁.₆ and 4H-SiC(0001), with two interfaces", "formula": "La28Ti7C120H24O68Si120", "method": "Quenched from the melt with the learned potential PET-MAD, and partly relaxed in r²SCAN with the channel's inner planes held. The barriers use this stack's line-up, HSE06 edges for the channel, and dielectric-dependent PBE0 edges for the vibrating glass. The channel is two mirrored halves, whose backs are capped with hydrogen and face each other across a gap.", "check_against_measurements": {"summary": "Barriers for holes were compared with 18 photoemission values from three groups, mostly of simple oxides on GaN. A change of insulator within one group's values was 0.63 eV off, against 1.03 eV for predicting no change, but among the metal oxides alone it was hardly better than predicting no change. Barriers for electrons failed the same check (1.6 eV off, no better than no change), and oxynitrides, the interface's own dipole and the other properties are unchecked.", "properties": {"barrier for holes": {"bar": "missed, with an error in a change of 0.63 eV, where 0.5 was allowed and predicting no change gives 1.03", "least_change_taken_as_resolved": "0.65 eV"}}, "failed": {"barrier for electrons": "an error in a change of 1.63 eV, against a bar of 0.50 and 1.60 for predicting no change"}}, "known_limit": "Against 12 measured cases on GaN and SiC, ten of this method's conduction edges were within about 0.8 eV, as often high as low. MgO's was about 3 eV too low, and that of an oxide of Al and Ti 1.5 eV too high. So a change in the barrier for electrons between insulators was no better than predicting none.", "caveats": ["By our own rule, a cell is partly crystallised if its cations' strongest Bragg peak is over half a perfect crystal's. Glassy ones have 0.15 to 0.4 of it, and some lie between.", "The hybrid's gaps of these glasses can miss those of real films by about 2 eV either way. Silica's is 9.9 eV against a measured 8.9 (Afanas'ev and Stesmans, 2000), and MgO's barriers on GaN are 2.3 eV for holes and 0.1 for electrons, against a measured 1.2 and 2.8 (Supardan and colleagues, 2019)."], "quench_ps": 13.8, "partly_crystallised": true, "strongest_bragg_peak_of_the_cations": 0.555, "barriers_ev": {"electrons": 0.608, "holes": 1.711}, "r2scan_gap_at_one_k_point_ev": 0.985, "largest_force_left_ev_angstrom": 0.096, "structure_from_learned_potential": {"lattice_angstrom": [[9.228, 5.328, 0.0], [-9.228, 5.328, 0.0], [0.0, 0.0, 46.36]], "sites_fractional": [["Si", 0.0006, 0.5024, 0.5937], ["Si", 0.1726, 0.838, 0.5908], ["Si", 0.9965, 0.9933, 0.5909], ["Si", 0.1652, 0.3328, 0.5921], ["Si", 0.3379, 0.6732, 0.5921], ["Si", 0.3281, 0.1688, 0.5917], ["Si", 0.4961, 0.502, 0.591], ["Si", 0.6651, 0.8361, 0.5923], ["Si", 0.5036, 0.0022, 0.592], ["Si", 0.6656, 0.3344, 0.5906], ["Si", 0.8317, 0.6666, 0.589], ["Si", 0.8396, 0.1665, 0.5925], ["C", 0.1677, 0.6675, 0.5787], ["C", 0.3378, 0.0056, 0.578], ["C", 0.1619, 0.1651, 0.5777], ["C", 0.3313, 0.5015, 0.5784], ["C", 0.5015, 0.8367, 0.5774], ["C", 0.4985, 0.3352, 0.5782], ["C", 0.6645, 0.6683, 0.5779], ["C", 0.8326, 0.9987, 0.5779], ["C", 0.6707, 0.1692, 0.579], ["C", 0.8335, 0.4997, 0.5778], ["C", 0.0011, 0.8308, 0.5772], ["C", 0.0009, 0.3363, 0.5787], ["Si", 0.1667, 0.6663, 0.5374], ["Si", 0.3343, 0.001, 0.5371], ["Si", 0.1655, 0.1664, 0.537], ["Si", 0.3327, 0.5002, 0.5371], ["Si", 0.5001, 0.834, 0.5369], ["Si", 0.4995, 0.3335, 0.5369], ["Si", 0.6659, 0.6672, 0.5368], ["Si", 0.833, 0.9999, 0.5371], ["Si", 0.6675, 0.167, 0.5373], ["Si", 0.8338, 0.4996, 0.5368], ["Si", 0.0004, 0.8329, 0.5365], ["Si", 0.0002, 0.334, 0.5375], ["C", 0.1667, 0.5, 0.5234], ["C", 0.3333, 0.8333, 0.5234], ["C", 0.1667, 1.0, 0.5234], ["C", 0.3333, 0.3333, 0.5234], ["C", 0.5, 0.6667, 0.5234], ["C", 0.5, 0.1667, 0.5234], ["C", 0.6667, 0.5, 0.5234], ["C", 0.8333, 0.8333, 0.5234], ["C", 0.6667, 1.0, 0.5234], ["C", 0.8333, 0.3333, 0.5234], ["C", 0.0, 0.6667, 0.5234], ["C", 0.0, 0.1667, 0.5234], ["Si", 0.1667, 0.5, 0.4825], ["Si", 0.3333, 0.8333, 0.4825], ["Si", 0.1667, 1.0, 0.4825], ["Si", 0.3333, 0.3333, 0.4825], ["Si", 0.5, 0.6667, 0.4825], ["Si", 0.5, 0.1667, 0.4825], ["Si", 0.6667, 0.5, 0.4825], ["Si", 0.8333, 0.8333, 0.4825], ["Si", 0.6667, 1.0, 0.4825], ["Si", 0.8333, 0.3333, 0.4825], ["Si", 0.0, 0.6667, 0.4825], ["Si", 0.0, 0.1667, 0.4825], ["C", 0.1667, 0.6667, 0.4689], ["C", 0.3333, 0.0, 0.4689], ["C", 0.1667, 0.1667, 0.4689], ["C", 0.3333, 0.5, 0.4689], ["C", 0.5, 0.8333, 0.4689], ["C", 0.5, 0.3333, 0.4689], ["C", 0.6667, 0.6667, 0.4689], ["C", 0.8333, 0.0, 0.4689], ["C", 0.6667, 0.1667, 0.4689], ["C", 0.8333, 0.5, 0.4689], ["C", 0.0, 0.8333, 0.4689], ["C", 0.0, 0.3333, 0.4689], ["Si", 0.1667, 0.6667, 0.4282], ["Si", 0.3333, 0.0, 0.4282], ["Si", 0.1667, 0.1667, 0.4282], ["Si", 0.3333, 0.5, 0.4282], ["Si", 0.5, 0.8333, 0.4282], ["Si", 0.5, 0.3333, 0.4282], ["Si", 0.6667, 0.6667, 0.4282], ["Si", 0.8333, 0.0, 0.4282], ["Si", 0.6667, 0.1667, 0.4282], ["Si", 0.8333, 0.5, 0.4282], ["Si", 0.0, 0.8333, 0.4282], ["Si", 0.0, 0.3333, 0.4282], ["C", 1.0, 0.5, 0.4147], ["C", 0.1667, 0.8333, 0.4147], ["C", 0.0, 0.0, 0.4147], ["C", 0.1667, 0.3333, 0.4147], ["C", 0.3333, 0.6667, 0.4147], ["C", 0.3333, 0.1667, 0.4147], ["C", 0.5, 0.5, 0.4147], ["C", 0.6667, 0.8333, 0.4147], ["C", 0.5, 1.0, 0.4147], ["C", 0.6667, 0.3333, 0.4147], ["C", 0.8333, 0.6667, 0.4147], ["C", 0.8333, 0.1667, 0.4147], ["Si", 1.0, 0.5, 0.3739], ["Si", 0.1667, 0.8333, 0.3739], ["Si", 0.0, 0.0, 0.3739], ["Si", 0.1667, 0.3333, 0.3739], ["Si", 0.3333, 0.6667, 0.3739], ["Si", 0.3333, 0.1667, 0.3739], ["Si", 0.5, 0.5, 0.3739], ["Si", 0.6667, 0.8333, 0.3739], ["Si", 0.5, 1.0, 0.3739], ["Si", 0.6667, 0.3333, 0.3739], ["Si", 0.8333, 0.6667, 0.3739], ["Si", 0.8333, 0.1667, 0.3739], ["C", 0.1667, 0.6667, 0.3603], ["C", 0.3333, 0.0, 0.3603], ["C", 0.1667, 0.1667, 0.3603], ["C", 0.3333, 0.5, 0.3603], ["C", 0.5, 0.8333, 0.3603], ["C", 0.5, 0.3333, 0.3603], ["C", 0.6667, 0.6667, 0.3603], ["C", 0.8333, 0.0, 0.3603], ["C", 0.6667, 0.1667, 0.3603], ["C", 0.8333, 0.5, 0.3603], ["C", 0.0, 0.8333, 0.3603], ["C", 0.0, 0.3333, 0.3603], ["H", 0.1667, 0.6667, 0.3372], ["H", 0.3333, 0.0, 0.3372], ["H", 0.1667, 0.1667, 0.3372], ["H", 0.3333, 0.5, 0.3372], ["H", 0.5, 0.8333, 0.3372], ["H", 0.5, 0.3333, 0.3372], ["H", 0.6667, 0.6667, 0.3372], ["H", 0.8333, 0.0, 0.3372], ["H", 0.6667, 0.1667, 0.3372], ["H", 0.8333, 0.5, 0.3372], ["H", 0.0, 0.8333, 0.3372], ["H", 0.0, 0.3333, 0.3372], ["Si", 0.008, 0.5007, 0.9993], ["Si", 0.1674, 0.8326, 0.001], ["Si", 0.9961, 0.9924, 0.0], ["Si", 0.1715, 0.3348, 1.0], ["Si", 0.3353, 0.669, 0.0025], ["Si", 0.3325, 0.1646, 0.9991], ["Si", 0.5032, 0.5029, 0.9974], ["Si", 0.6647, 0.8368, 0.0001], ["Si", 0.4986, 0.0031, 0.0008], ["Si", 0.6716, 0.3353, 0.999], ["Si", 0.8411, 0.6623, 0.0002], ["Si", 0.8386, 0.1672, 0.9983], ["C", 0.1681, 0.6675, 0.0145], ["C", 0.3328, 0.0003, 0.0143], ["C", 0.1655, 0.1642, 0.013], ["C", 0.3379, 0.5012, 0.0136], ["C", 0.5003, 0.8368, 0.0144], ["C", 0.5016, 0.3347, 0.0121], ["C", 0.6708, 0.6685, 0.012], ["C", 0.8332, 0.0, 0.0136], ["C", 0.6698, 0.167, 0.0127], ["C", 0.8383, 0.4969, 0.0139], ["C", 0.0018, 0.8309, 0.0144], ["C", 0.0035, 0.3329, 0.0132], ["Si", 0.1668, 0.6666, 0.0548], ["Si", 0.3331, 0.0003, 0.0546], ["Si", 0.1664, 0.1662, 0.0538], ["Si", 0.3344, 0.5004, 0.0543], ["Si", 0.4998, 0.8339, 0.0548], ["Si", 0.5003, 0.334, 0.0534], ["Si", 0.6673, 0.6667, 0.0535], ["Si", 0.8333, 0.0003, 0.0541], ["Si", 0.6676, 0.167, 0.0538], ["Si", 0.8342, 0.4992, 0.0542], ["Si", 0.0002, 0.8329, 0.0546], ["Si", 0.0001, 0.3329, 0.0539], ["C", 0.1667, 0.5, 0.0678], ["C", 0.3333, 0.8333, 0.0678], ["C", 0.1667, 1.0, 0.0678], ["C", 0.3333, 0.3333, 0.0678], ["C", 0.5, 0.6667, 0.0678], ["C", 0.5, 0.1667, 0.0678], ["C", 0.6667, 0.5, 0.0678], ["C", 0.8333, 0.8333, 0.0678], ["C", 0.6667, 1.0, 0.0678], ["C", 0.8333, 0.3333, 0.0678], ["C", 0.0, 0.6667, 0.0678], ["C", 0.0, 0.1667, 0.0678], ["Si", 0.1667, 0.5, 0.1086], ["Si", 0.3333, 0.8333, 0.1086], ["Si", 0.1667, 1.0, 0.1086], ["Si", 0.3333, 0.3333, 0.1086], ["Si", 0.5, 0.6667, 0.1086], ["Si", 0.5, 0.1667, 0.1086], ["Si", 0.6667, 0.5, 0.1086], ["Si", 0.8333, 0.8333, 0.1086], ["Si", 0.6667, 1.0, 0.1086], ["Si", 0.8333, 0.3333, 0.1086], ["Si", 0.0, 0.6667, 0.1086], ["Si", 0.0, 0.1667, 0.1086], ["C", 0.1667, 0.6667, 0.1222], ["C", 0.3333, 0.0, 0.1222], ["C", 0.1667, 0.1667, 0.1222], ["C", 0.3333, 0.5, 0.1222], ["C", 0.5, 0.8333, 0.1222], ["C", 0.5, 0.3333, 0.1222], ["C", 0.6667, 0.6667, 0.1222], ["C", 0.8333, 0.0, 0.1222], ["C", 0.6667, 0.1667, 0.1222], ["C", 0.8333, 0.5, 0.1222], ["C", 0.0, 0.8333, 0.1222], ["C", 0.0, 0.3333, 0.1222], ["Si", 0.1667, 0.6667, 0.1629], ["Si", 0.3333, 0.0, 0.1629], ["Si", 0.1667, 0.1667, 0.1629], ["Si", 0.3333, 0.5, 0.1629], ["Si", 0.5, 0.8333, 0.1629], ["Si", 0.5, 0.3333, 0.1629], ["Si", 0.6667, 0.6667, 0.1629], ["Si", 0.8333, 0.0, 0.1629], ["Si", 0.6667, 0.1667, 0.1629], ["Si", 0.8333, 0.5, 0.1629], ["Si", 0.0, 0.8333, 0.1629], ["Si", 0.0, 0.3333, 0.1629], ["C", 1.0, 0.5, 0.1764], ["C", 0.1667, 0.8333, 0.1764], ["C", 0.0, 0.0, 0.1764], ["C", 0.1667, 0.3333, 0.1764], ["C", 0.3333, 0.6667, 0.1764], ["C", 0.3333, 0.1667, 0.1764], ["C", 0.5, 0.5, 0.1764], ["C", 0.6667, 0.8333, 0.1764], ["C", 0.5, 1.0, 0.1764], ["C", 0.6667, 0.3333, 0.1764], ["C", 0.8333, 0.6667, 0.1764], ["C", 0.8333, 0.1667, 0.1764], ["Si", 1.0, 0.5, 0.2172], ["Si", 0.1667, 0.8333, 0.2172], ["Si", 0.0, 0.0, 0.2172], ["Si", 0.1667, 0.3333, 0.2172], ["Si", 0.3333, 0.6667, 0.2172], ["Si", 0.3333, 0.1667, 0.2172], ["Si", 0.5, 0.5, 0.2172], ["Si", 0.6667, 0.8333, 0.2172], ["Si", 0.5, 1.0, 0.2172], ["Si", 0.6667, 0.3333, 0.2172], ["Si", 0.8333, 0.6667, 0.2172], ["Si", 0.8333, 0.1667, 0.2172], ["C", 0.1667, 0.6667, 0.2309], ["C", 0.3333, 0.0, 0.2309], ["C", 0.1667, 0.1667, 0.2309], ["C", 0.3333, 0.5, 0.2309], ["C", 0.5, 0.8333, 0.2309], ["C", 0.5, 0.3333, 0.2309], ["C", 0.6667, 0.6667, 0.2309], ["C", 0.8333, 0.0, 0.2309], ["C", 0.6667, 0.1667, 0.2309], ["C", 0.8333, 0.5, 0.2309], ["C", 0.0, 0.8333, 0.2309], ["C", 0.0, 0.3333, 0.2309], ["H", 0.1667, 0.6667, 0.2539], ["H", 0.3333, 0.0, 0.2539], ["H", 0.1667, 0.1667, 0.2539], ["H", 0.3333, 0.5, 0.2539], ["H", 0.5, 0.8333, 0.2539], ["H", 0.5, 0.3333, 0.2539], ["H", 0.6667, 0.6667, 0.2539], ["H", 0.8333, 0.0, 0.2539], ["H", 0.6667, 0.1667, 0.2539], ["H", 0.8333, 0.5, 0.2539], ["H", 0.0, 0.8333, 0.2539], ["H", 0.0, 0.3333, 0.2539], ["O", 0.61, 0.3891, 0.7468], ["Ti", 0.0166, 0.4853, 0.7198], ["La", 0.508, 0.307, 0.9287], ["O", 0.8312, 0.9555, 0.9124], ["La", 0.4195, 0.314, 0.7924], ["La", 0.5695, 0.516, 0.862], ["O", 0.2653, 0.8244, 0.7696], ["La", 0.1041, 0.8823, 0.7992], ["O", 0.1722, 0.83, 0.9655], ["O", 0.9835, 0.4877, 0.7585], ["O", 0.0429, 0.6592, 0.7079], ["La", 0.3693, 0.0589, 0.6598], ["O", 0.69, 0.5347, 0.9094], ["O", 0.8474, 0.1659, 0.9631], ["O", 0.3315, 0.3314, 0.8386], ["O", 0.8563, 0.1649, 0.6277], ["O", 0.6497, 0.0057, 0.8749], ["O", 0.3066, 0.0466, 0.9123], ["O", 0.9857, 0.9678, 0.6258], ["O", 0.6629, 0.3462, 0.6275], ["La", 0.0154, 0.884, 0.7285], ["O", 0.3285, 0.1503, 0.9643], ["O", 0.5654, 0.2365, 0.6876], ["Ti", 0.9442, 0.1506, 0.8027], ["O", 0.0393, 0.6217, 0.8129], ["O", 0.2122, 0.5451, 0.7295], ["O", 0.4029, 0.9917, 0.8372], ["Ti", 0.0281, 0.6421, 0.8518], ["O", 0.6248, 0.5244, 0.8108], ["La", 0.745, 0.7323, 0.9375], ["O", 0.8168, 0.6542, 0.6253], ["O", 0.498, 0.7092, 0.6831], ["La", 0.677, 0.2247, 0.8569], ["O", 0.9071, 0.2092, 0.8378], ["O", 0.8566, 0.6509, 0.9657], ["O", 0.1854, 0.8518, 0.6258], ["O", 0.033, 0.3826, 0.6864], ["O", 0.39, 0.5511, 0.8894], ["La", 0.2719, 0.0906, 0.8636], ["Ti", 0.6224, 0.2532, 0.7243], ["Ti", 0.5341, 0.8556, 0.6552], ["O", 0.1665, 0.3307, 0.6276], ["O", 0.8622, 0.4887, 0.8658], ["Ti", 0.6557, 0.5066, 0.6431], ["O", 0.6221, 0.2491, 0.805], ["O", 0.6539, 0.8383, 0.6277], ["O", 0.9774, 0.9685, 0.9656], ["O", 0.5037, 0.512, 0.962], ["O", 0.6444, 0.8423, 0.9654], ["O", 0.1245, 0.9548, 0.682], ["La", 0.2693, 0.512, 0.663], ["O", 0.4105, 0.4899, 0.7662], ["O", 0.005, 0.0326, 0.8177], ["La", 0.051, 0.1532, 0.9327], ["O", 0.5152, 0.0043, 0.6277], ["O", 0.1791, 0.6274, 0.8656], ["La", 0.7939, 0.271, 0.6622], ["O", 0.7767, 0.797, 0.7256], ["La", 0.5596, 0.577, 0.7174], ["La", 0.02, 0.7217, 0.658], ["O", 0.0781, 0.3894, 0.9112], ["La", 0.8046, 0.4857, 0.7864], ["Ti", 0.3181, 0.9371, 0.9405], ["La", 0.0554, 0.1259, 0.6596], ["La", 0.8549, 0.9719, 0.8625], ["O", 0.4354, 0.75, 0.8101], ["La", 0.4376, 0.7955, 0.8599], ["O", 0.8104, 0.3013, 0.7186], ["O", 0.5335, 0.7976, 0.7489], ["La", 0.1583, 0.3797, 0.8639], ["O", 0.7104, 0.5473, 0.6788], ["O", 0.0524, 0.8262, 0.8531], ["O", 0.0346, 0.5109, 0.9647], ["O", 0.3579, 0.6889, 0.6272], ["O", 0.3155, 0.1751, 0.6266], ["O", 0.0889, 0.3061, 0.7843], ["O", 0.4853, 0.0073, 0.9652], ["La", 0.3552, 0.8045, 0.7218], ["O", 0.1876, 0.3458, 0.9651], ["La", 0.6595, 0.0241, 0.9278], ["La", 0.1892, 0.2855, 0.7362], ["O", 0.5015, 0.2745, 0.876], ["La", 0.8797, 0.4591, 0.9258], ["La", 0.6401, 0.7346, 0.7914], ["O", 0.3336, 0.3819, 0.6962], ["La", 0.2831, 0.5619, 0.9349], ["O", 0.9938, 0.5077, 0.6293], ["O", 0.2051, 0.0954, 0.7628], ["O", 0.7687, 0.0271, 0.7842], ["O", 0.6678, 0.0107, 0.6784], ["O", 0.6815, 0.3415, 0.9641], ["O", 0.542, 0.0695, 0.7393], ["La", 0.2196, 0.5829, 0.7823], ["O", 0.9921, 0.0888, 0.7147], ["O", 0.4976, 0.5059, 0.6275], ["O", 0.3539, 0.842, 0.6739], ["O", 0.1017, 0.1532, 0.8828], ["La", 0.7437, 0.9995, 0.7263], ["O", 0.371, 0.8216, 0.9211], ["La", 0.5063, 0.992, 0.7898], ["O", 0.6972, 0.2442, 0.9108], ["O", 0.6523, 0.7613, 0.8469], ["O", 0.893, 0.7477, 0.7777]]}, "structure_after_r2scan": {"lattice_angstrom": [[9.228, 5.328, 0.0], [-9.228, 5.328, 0.0], [0.0, 0.0, 46.36]], "sites_fractional": [["Si", 0.0021, 0.5034, 0.5925], ["Si", 0.167, 0.8357, 0.5909], ["Si", 0.9958, 0.9954, 0.5909], ["Si", 0.1645, 0.3336, 0.5921], ["Si", 0.3362, 0.6721, 0.5905], ["Si", 0.3281, 0.1669, 0.5921], ["Si", 0.496, 0.5011, 0.5903], ["Si", 0.6659, 0.8357, 0.5912], ["Si", 0.4994, 0.9992, 0.591], ["Si", 0.6656, 0.3349, 0.5905], ["Si", 0.8312, 0.6662, 0.5892], ["Si", 0.8371, 0.1674, 0.5926], ["C", 0.1677, 0.6687, 0.5778], ["C", 0.3341, 0.0029, 0.5778], ["C", 0.1632, 0.1662, 0.578], ["C", 0.331, 0.5012, 0.5779], ["C", 0.5014, 0.8357, 0.5767], ["C", 0.4977, 0.3338, 0.578], ["C", 0.6646, 0.668, 0.5775], ["C", 0.8319, 0.0002, 0.5777], ["C", 0.6679, 0.1681, 0.579], ["C", 0.8332, 0.4998, 0.5776], ["C", 0.9985, 0.8314, 0.577], ["C", 0.9998, 0.3354, 0.5783], ["Si", 0.1667, 0.6667, 0.5371], ["Si", 0.3335, 0.0005, 0.5371], ["Si", 0.1658, 0.1665, 0.5372], ["Si", 0.3325, 0.4999, 0.537], ["Si", 0.5003, 0.8338, 0.5366], ["Si", 0.4992, 0.333, 0.537], ["Si", 0.6662, 0.6672, 0.5367], ["Si", 0.833, 0.0002, 0.5371], ["Si", 0.6671, 0.167, 0.5374], ["Si", 0.8337, 0.4997, 0.5368], ["Si", 0.9998, 0.8329, 0.5366], ["Si", 1.0, 0.3336, 0.5375], ["C", 0.1667, 0.5, 0.5234], ["C", 0.3333, 0.8333, 0.5234], ["C", 0.1667, 1.0, 0.5234], ["C", 0.3333, 0.3333, 0.5234], ["C", 0.5, 0.6667, 0.5234], ["C", 0.5, 0.1667, 0.5234], ["C", 0.6667, 0.5, 0.5234], ["C", 0.8333, 0.8333, 0.5234], ["C", 0.6667, 1.0, 0.5234], ["C", 0.8333, 0.3333, 0.5234], ["C", 0.0, 0.6667, 0.5234], ["C", 0.0, 0.1667, 0.5234], ["Si", 0.1667, 0.5, 0.4825], ["Si", 0.3333, 0.8333, 0.4825], ["Si", 0.1667, 1.0, 0.4825], ["Si", 0.3333, 0.3333, 0.4825], ["Si", 0.5, 0.6667, 0.4825], ["Si", 0.5, 0.1667, 0.4825], ["Si", 0.6667, 0.5, 0.4825], ["Si", 0.8333, 0.8333, 0.4825], ["Si", 0.6667, 1.0, 0.4825], ["Si", 0.8333, 0.3333, 0.4825], ["Si", 0.0, 0.6667, 0.4825], ["Si", 0.0, 0.1667, 0.4825], ["C", 0.1667, 0.6667, 0.4689], ["C", 0.3333, 0.0, 0.4689], ["C", 0.1667, 0.1667, 0.4689], ["C", 0.3333, 0.5, 0.4689], ["C", 0.5, 0.8333, 0.4689], ["C", 0.5, 0.3333, 0.4689], ["C", 0.6667, 0.6667, 0.4689], ["C", 0.8333, 0.0, 0.4689], ["C", 0.6667, 0.1667, 0.4689], ["C", 0.8333, 0.5, 0.4689], ["C", 0.0, 0.8333, 0.4689], ["C", 0.0, 0.3333, 0.4689], ["Si", 0.1667, 0.6667, 0.4282], ["Si", 0.3333, 0.0, 0.4282], ["Si", 0.1667, 0.1667, 0.4282], ["Si", 0.3333, 0.5, 0.4282], ["Si", 0.5, 0.8333, 0.4282], ["Si", 0.5, 0.3333, 0.4282], ["Si", 0.6667, 0.6667, 0.4282], ["Si", 0.8333, 0.0, 0.4282], ["Si", 0.6667, 0.1667, 0.4282], ["Si", 0.8333, 0.5, 0.4282], ["Si", 0.0, 0.8333, 0.4282], ["Si", 0.0, 0.3333, 0.4282], ["C", 1.0, 0.5, 0.4147], ["C", 0.1667, 0.8333, 0.4147], ["C", 0.0, 0.0, 0.4147], ["C", 0.1667, 0.3333, 0.4147], ["C", 0.3333, 0.6667, 0.4147], ["C", 0.3333, 0.1667, 0.4147], ["C", 0.5, 0.5, 0.4147], ["C", 0.6667, 0.8333, 0.4147], ["C", 0.5, 1.0, 0.4147], ["C", 0.6667, 0.3333, 0.4147], ["C", 0.8333, 0.6667, 0.4147], ["C", 0.8333, 0.1667, 0.4147], ["Si", 1.0, 0.5, 0.3739], ["Si", 0.1667, 0.8333, 0.3739], ["Si", 0.0, 0.0, 0.3739], ["Si", 0.1667, 0.3333, 0.3739], ["Si", 0.3333, 0.6667, 0.3739], ["Si", 0.3333, 0.1667, 0.3739], ["Si", 0.5, 0.5, 0.3739], ["Si", 0.6667, 0.8333, 0.3739], ["Si", 0.5, 1.0, 0.3739], ["Si", 0.6667, 0.3333, 0.3739], ["Si", 0.8333, 0.6667, 0.3739], ["Si", 0.8333, 0.1667, 0.3739], ["C", 0.1667, 0.6667, 0.3603], ["C", 0.3333, 0.0, 0.3603], ["C", 0.1667, 0.1667, 0.3603], ["C", 0.3333, 0.5, 0.3603], ["C", 0.5, 0.8333, 0.3603], ["C", 0.5, 0.3333, 0.3603], ["C", 0.6667, 0.6667, 0.3603], ["C", 0.8333, 0.0, 0.3603], ["C", 0.6667, 0.1667, 0.3603], ["C", 0.8333, 0.5, 0.3603], ["C", 0.0, 0.8333, 0.3603], ["C", 0.0, 0.3333, 0.3603], ["H", 0.1667, 0.6667, 0.3372], ["H", 0.3333, 0.0, 0.3372], ["H", 0.1667, 0.1667, 0.3372], ["H", 0.3333, 0.5, 0.3372], ["H", 0.5, 0.8333, 0.3372], ["H", 0.5, 0.3333, 0.3372], ["H", 0.6667, 0.6667, 0.3372], ["H", 0.8333, 0.0, 0.3372], ["H", 0.6667, 0.1667, 0.3372], ["H", 0.8333, 0.5, 0.3372], ["H", 0.0, 0.8333, 0.3372], ["H", 0.0, 0.3333, 0.3372], ["Si", 0.0057, 0.4977, 0.9996], ["Si", 0.1654, 0.8328, 0.0013], ["Si", 0.9935, 0.9901, 0.9996], ["Si", 0.1667, 0.3301, 0.9991], ["Si", 0.3338, 0.6673, 0.0089], ["Si", 0.3305, 0.1622, 0.9989], ["Si", 0.5031, 0.501, 0.9969], ["Si", 0.6634, 0.834, 0.9995], ["Si", 0.4961, 0.003, 0.0004], ["Si", 0.6687, 0.3332, 0.999], ["Si", 0.8405, 0.6607, 0.9998], ["Si", 0.8349, 0.1652, 0.9978], ["C", 0.1666, 0.6664, 0.0146], ["C", 0.3313, 0.9989, 0.0145], ["C", 0.1639, 0.1625, 0.0126], ["C", 0.3355, 0.4994, 0.0127], ["C", 0.4993, 0.836, 0.0141], ["C", 0.4994, 0.3331, 0.012], ["C", 0.6696, 0.6667, 0.0116], ["C", 0.8308, 0.9983, 0.0132], ["C", 0.6674, 0.1654, 0.0125], ["C", 0.8368, 0.4953, 0.0138], ["C", 0.9999, 0.8295, 0.0144], ["C", 0.0013, 0.3304, 0.013], ["Si", 0.1657, 0.6666, 0.0556], ["Si", 0.3329, 0.0005, 0.0546], ["Si", 0.1654, 0.1654, 0.0536], ["Si", 0.3337, 0.499, 0.0548], ["Si", 0.5006, 0.8349, 0.0554], ["Si", 0.5002, 0.3336, 0.0533], ["Si", 0.668, 0.6665, 0.0532], ["Si", 0.8332, 0.9999, 0.0538], ["Si", 0.6671, 0.1669, 0.0536], ["Si", 0.8336, 0.4984, 0.0541], ["Si", 0.9999, 0.8331, 0.0545], ["Si", 0.9991, 0.3316, 0.0537], ["C", 0.1667, 0.5, 0.0678], ["C", 0.3333, 0.8333, 0.0678], ["C", 0.1667, 1.0, 0.0678], ["C", 0.3333, 0.3333, 0.0678], ["C", 0.5, 0.6667, 0.0678], ["C", 0.5, 0.1667, 0.0678], ["C", 0.6667, 0.5, 0.0678], ["C", 0.8333, 0.8333, 0.0678], ["C", 0.6667, 1.0, 0.0678], ["C", 0.8333, 0.3333, 0.0678], ["C", 0.0, 0.6667, 0.0678], ["C", 0.0, 0.1667, 0.0678], ["Si", 0.1667, 0.5, 0.1086], ["Si", 0.3333, 0.8333, 0.1086], ["Si", 0.1667, 1.0, 0.1086], ["Si", 0.3333, 0.3333, 0.1086], ["Si", 0.5, 0.6667, 0.1086], ["Si", 0.5, 0.1667, 0.1086], ["Si", 0.6667, 0.5, 0.1086], ["Si", 0.8333, 0.8333, 0.1086], ["Si", 0.6667, 1.0, 0.1086], ["Si", 0.8333, 0.3333, 0.1086], ["Si", 0.0, 0.6667, 0.1086], ["Si", 0.0, 0.1667, 0.1086], ["C", 0.1667, 0.6667, 0.1222], ["C", 0.3333, 0.0, 0.1222], ["C", 0.1667, 0.1667, 0.1222], ["C", 0.3333, 0.5, 0.1222], ["C", 0.5, 0.8333, 0.1222], ["C", 0.5, 0.3333, 0.1222], ["C", 0.6667, 0.6667, 0.1222], ["C", 0.8333, 0.0, 0.1222], ["C", 0.6667, 0.1667, 0.1222], ["C", 0.8333, 0.5, 0.1222], ["C", 0.0, 0.8333, 0.1222], ["C", 0.0, 0.3333, 0.1222], ["Si", 0.1667, 0.6667, 0.1629], ["Si", 0.3333, 0.0, 0.1629], ["Si", 0.1667, 0.1667, 0.1629], ["Si", 0.3333, 0.5, 0.1629], ["Si", 0.5, 0.8333, 0.1629], ["Si", 0.5, 0.3333, 0.1629], ["Si", 0.6667, 0.6667, 0.1629], ["Si", 0.8333, 0.0, 0.1629], ["Si", 0.6667, 0.1667, 0.1629], ["Si", 0.8333, 0.5, 0.1629], ["Si", 0.0, 0.8333, 0.1629], ["Si", 0.0, 0.3333, 0.1629], ["C", 1.0, 0.5, 0.1764], ["C", 0.1667, 0.8333, 0.1764], ["C", 0.0, 0.0, 0.1764], ["C", 0.1667, 0.3333, 0.1764], ["C", 0.3333, 0.6667, 0.1764], ["C", 0.3333, 0.1667, 0.1764], ["C", 0.5, 0.5, 0.1764], ["C", 0.6667, 0.8333, 0.1764], ["C", 0.5, 1.0, 0.1764], ["C", 0.6667, 0.3333, 0.1764], ["C", 0.8333, 0.6667, 0.1764], ["C", 0.8333, 0.1667, 0.1764], ["Si", 1.0, 0.5, 0.2172], ["Si", 0.1667, 0.8333, 0.2172], ["Si", 0.0, 0.0, 0.2172], ["Si", 0.1667, 0.3333, 0.2172], ["Si", 0.3333, 0.6667, 0.2172], ["Si", 0.3333, 0.1667, 0.2172], ["Si", 0.5, 0.5, 0.2172], ["Si", 0.6667, 0.8333, 0.2172], ["Si", 0.5, 1.0, 0.2172], ["Si", 0.6667, 0.3333, 0.2172], ["Si", 0.8333, 0.6667, 0.2172], ["Si", 0.8333, 0.1667, 0.2172], ["C", 0.1667, 0.6667, 0.2309], ["C", 0.3333, 0.0, 0.2309], ["C", 0.1667, 0.1667, 0.2309], ["C", 0.3333, 0.5, 0.2309], ["C", 0.5, 0.8333, 0.2309], ["C", 0.5, 0.3333, 0.2309], ["C", 0.6667, 0.6667, 0.2309], ["C", 0.8333, 0.0, 0.2309], ["C", 0.6667, 0.1667, 0.2309], ["C", 0.8333, 0.5, 0.2309], ["C", 0.0, 0.8333, 0.2309], ["C", 0.0, 0.3333, 0.2309], ["H", 0.1667, 0.6667, 0.2539], ["H", 0.3333, 0.0, 0.2539], ["H", 0.1667, 0.1667, 0.2539], ["H", 0.3333, 0.5, 0.2539], ["H", 0.5, 0.8333, 0.2539], ["H", 0.5, 0.3333, 0.2539], ["H", 0.6667, 0.6667, 0.2539], ["H", 0.8333, 0.0, 0.2539], ["H", 0.6667, 0.1667, 0.2539], ["H", 0.8333, 0.5, 0.2539], ["H", 0.0, 0.8333, 0.2539], ["H", 0.0, 0.3333, 0.2539], ["O", 0.5762, 0.3893, 0.7449], ["Ti", 0.9629, 0.4938, 0.7224], ["La", 0.4981, 0.3058, 0.928], ["O", 0.8155, 0.9453, 0.9126], ["La", 0.3731, 0.3092, 0.7897], ["La", 0.5471, 0.5061, 0.8587], ["O", 0.2247, 0.8378, 0.7724], ["La", 0.052, 0.8773, 0.7975], ["O", 0.1654, 0.8239, 0.9659], ["O", 0.9244, 0.455, 0.761], ["O", 0.993, 0.6755, 0.7167], ["La", 0.3492, 0.0245, 0.6594], ["O", 0.684, 0.5307, 0.9083], ["O", 0.8411, 0.1663, 0.9624], ["O", 0.2989, 0.3149, 0.8374], ["O", 0.8466, 0.1675, 0.6279], ["O", 0.6207, 0.986, 0.8761], ["O", 0.2768, 0.0355, 0.9127], ["O", 0.9836, 0.977, 0.6255], ["O", 0.6643, 0.3479, 0.6272], ["La", 0.9468, 0.8747, 0.7266], ["O", 0.3258, 0.1433, 0.9641], ["O", 0.5286, 0.2387, 0.6862], ["Ti", 0.9042, 0.1492, 0.803], ["O", 0.014, 0.6313, 0.8104], ["O", 0.1562, 0.5491, 0.7295], ["O", 0.3912, 0.9872, 0.8412], ["Ti", 0.9809, 0.6323, 0.8484], ["O", 0.5669, 0.5166, 0.8063], ["La", 0.7389, 0.7239, 0.9375], ["O", 0.8143, 0.6506, 0.6253], ["O", 0.4704, 0.6862, 0.678], ["La", 0.6355, 0.2026, 0.8566], ["O", 0.8632, 0.199, 0.8383], ["O", 0.8554, 0.6459, 0.9652], ["O", 0.1678, 0.8442, 0.6258], ["O", 0.9734, 0.4464, 0.683], ["O", 0.3578, 0.54, 0.888], ["La", 0.2452, 0.0793, 0.8639], ["Ti", 0.5845, 0.2501, 0.723], ["Ti", 0.5176, 0.8281, 0.651], ["O", 0.1659, 0.3366, 0.6274], ["O", 0.7893, 0.4837, 0.8484], ["Ti", 0.6516, 0.5061, 0.6435], ["O", 0.5612, 0.2364, 0.804], ["O", 0.6553, 0.8348, 0.627], ["O", 0.9729, 0.964, 0.9652], ["O", 0.5003, 0.5081, 0.9615], ["O", 0.6342, 0.8337, 0.965], ["O", 0.1129, 0.9499, 0.6842], ["La", 0.2133, 0.5209, 0.6625], ["O", 0.3541, 0.468, 0.7591], ["O", 0.9598, 0.0268, 0.817], ["La", 0.0369, 0.1442, 0.9321], ["O", 0.5012, 0.9902, 0.6265], ["O", 0.1172, 0.5981, 0.8646], ["La", 0.7583, 0.2467, 0.6626], ["O", 0.6938, 0.7745, 0.7319], ["La", 0.5041, 0.5439, 0.7143], ["La", 0.0084, 0.7005, 0.661], ["O", 0.0579, 0.3807, 0.9115], ["La", 0.7607, 0.4755, 0.7903], ["Ti", 0.3066, 0.9379, 0.9411], ["La", 0.0741, 0.1316, 0.6601], ["La", 0.8238, 0.9556, 0.862], ["O", 0.3914, 0.7331, 0.8107], ["La", 0.4056, 0.7806, 0.8604], ["O", 0.7663, 0.2753, 0.718], ["O", 0.4617, 0.8033, 0.7516], ["La", 0.129, 0.3662, 0.8623], ["O", 0.6974, 0.5529, 0.6796], ["O", 0.0131, 0.8191, 0.852], ["O", 0.039, 0.512, 0.9652], ["O", 0.3558, 0.6892, 0.6258], ["O", 0.3183, 0.1656, 0.6273], ["O", 0.0628, 0.3095, 0.7886], ["O", 0.4798, 0.0033, 0.965], ["La", 0.2842, 0.8158, 0.7237], ["O", 0.1838, 0.3402, 0.9642], ["La", 0.6447, 0.0136, 0.9275], ["La", 0.1142, 0.273, 0.7359], ["O", 0.4709, 0.2673, 0.8772], ["La", 0.868, 0.4431, 0.9291], ["La", 0.605, 0.7328, 0.7866], ["O", 0.2506, 0.3585, 0.6949], ["La", 0.2641, 0.5513, 0.9329], ["O", 0.0064, 0.5145, 0.6276], ["O", 0.1119, 0.0676, 0.7576], ["O", 0.7342, 0.0331, 0.7819], ["O", 0.5887, 0.9852, 0.6784], ["O", 0.6756, 0.3379, 0.964], ["O", 0.4843, 0.0675, 0.7381], ["La", 0.1843, 0.5824, 0.782], ["O", 0.9279, 0.0794, 0.7079], ["O", 0.4994, 0.5049, 0.6264], ["O", 0.2534, 0.7679, 0.6752], ["O", 0.0756, 0.1442, 0.8818], ["La", 0.6759, 0.9844, 0.7253], ["O", 0.3557, 0.8177, 0.9214], ["La", 0.4652, 0.9824, 0.79], ["O", 0.6812, 0.2379, 0.9095], ["O", 0.6213, 0.7495, 0.8461], ["O", 0.8409, 0.735, 0.7783]]}, "definitions": "The barrier for holes is the channel's valence edge less the insulator's, and that for electrons is the insulator's conduction edge less the channel's. By our own rule, the glass's valence edge passes over one filled level for every 20 anions, which in oxides usually puts it 0.2 to 0.7 eV under the highest, and with nitrogen can put it further. Its conduction edge passes over up to as many empty levels that are spread over fewer than ten atoms.", "run_times": ["r²SCAN and HSE06 on the channel's crystal (8 atoms): 8 s on 16 vCPUs (Intel Xeon).", "melt, quench and vibrations of the glass with PET-MAD, 6 runs (91 atoms): 893 to 1,368 s each on 4 vCPUs (AMD EPYC, Intel Xeon).", "r²SCAN relaxation of the glass in the DFT code, 6 runs (91 atoms): 183 to 804 s each on 16 vCPUs (AMD EPYC, Intel Xeon).", "levels of the glass in the DFT code, once with HSE06 and twice with dielectric-dependent PBE0, 6 runs (91 atoms): 216 to 385 s each on 16 vCPUs (AMD EPYC).", "melt and quench of the insulator on the channel with PET-MAD, 10 runs (271 atoms): 1,094 to 1,405 s each on 16 vCPUs (AMD EPYC).", "r²SCAN relaxation of the stack in the DFT code, 10 runs (367 atoms): 263 to 639 s each on 16 vCPUs (AMD EPYC, Intel Xeon)."]}